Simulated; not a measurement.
{"formula": "LiAg2Cl4", "space_group": "Imma", "property": "effective masses", "method": {"name": "r²SCAN without spin–orbit coupling or phonons, as the bare bands' conductivity masses, averaged over each edge's carriers at 300 K", "program": "The DFT code and BoltzTraP2 26.3.1", "known_error": "Our tests don't cover masses that fail their checks, or that are from a gap under 0.1 eV."}, "notes": ["Carrier masses, by BoltzTraP2 on the DFT code's bands in r²SCAN without spin–orbit coupling, whose gap is 0.07 eV. They are averaged over the carriers in all of a band edge's valleys at 300 K, with one relaxation time. The figures in these notes are only a guide, and aren't given as values.", "The remaining notes are on the crystal's structure and ground state.", "r²SCAN can choose the wrong magnetic order, or give one to a crystal that really has none."], "caution": "Some of these results are doubtful; see the notes after them.", "structure": {"cell": {"a": 7.9, "b": 8.124, "c": 9.798}, "sites": [["Li", "4c", 0.25, 0.25, 0.25], ["Ag", "4a", 0, 0, 0], ["Ag", "4e", 0, 0.25, 0.6454], ["Cl", "8h", 0, 0.0347, 0.2495], ["Cl", "8i", 0.228, 0.25, -0.0037]], "relaxed_in": "r²SCAN", "starting_structure": "a calculated one from the Alexandria database"}, "values": {"electron_mass_mₑ": null, "hole_mass_mₑ": null}, "ground_state": {"method": "r²SCAN", "program": "dft", "energy_above_hull_meV_per_atom": 31, "magnetic_order": "antiferromagnetic"}, "notes_on_the_results": {"notes": ["Electrons: 0.65 mₑ along c, 1.25 along a and 2.10 along b, with a harmonic mean of 1.07. Their density-of-states mass, with all bands and valleys, is 0.87 mₑ. At the edge's own wavevector, the next band of its spin lies 0.13 eV higher. Among the states within 0.1 eV of the edge, that vertical distance falls to about 0.04 eV.", "Holes: 2.29 mₑ along a, 3.08 along b and 8.24 along c, with a harmonic mean of 3.40. Their density-of-states mass, with all bands and valleys, is 5.14 mₑ. At the edge's own wavevector, the next band of its spin lies 0.16 eV lower. Among the states within 0.1 eV of the edge, that vertical distance falls to zero.", "The magnetic cell is twice as large as the crystal's primitive cell. That folds the bands, so the next band can be the same one, brought from another wavevector.", "With a gap under 0.1 eV the masses are unsure, since a slight error in the levels could close it, or change a light mass greatly.", "The remaining notes are on the crystal's structure and ground state.", "Without a U, the gap in r²SCAN of a compound with moments on an open d shell can be several times too narrow."]}, "run_times": {"this_property": ["r²SCAN single point with band energies, 8 runs (28 atoms, 144 k-points, spin-polarised): from 58 s (bands at 26 k-points) to 4.6 min (bands at 162 k-points) on 16 vCPUs (Intel Xeon), summing to 21 min.", "BoltzTraP2, band interpolation and Boltzmann transport (28 atoms, 20 bands, 496 irreducible k-points): 13 s on 4 vCPUs (AMD EPYC).", "Together these used 5.6 vCPU-hours."]}}